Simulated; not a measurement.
{"property": "hyperfine couplings of a paramagnetic defect, as ESR and ENDOR would see them", "host": "SiGe, ordered as zinc blende (the real alloy is random)", "formula": "SiGe", "defect": "Cd on a site of Si", "symbol": "Cd_Si", "charge": -1, "spin_S": "1/2", "method": "Every coupling is calculated by DFT, and not measured, in the plane-wave PAW program VASP 6.6.1 (a patched build), with the tensors as in Szász, Hornos, Marsman and Gali (Phys. Rev. B 88, 075202). Each is under its method's name: the screened hybrid HSE06; DD-PBE0, an unscreened hybrid with a share of 1/ε∞ = 0.081 of exact exchange (with ε∞ from HSE06 in our DFT code); the meta-GGA r²SCAN; or the GGA PBEsol. With less exact exchange a trapped carrier tends to spread further. The cell has 216 sites, on r²SCAN's lattice from our DFT code, with the Γ point alone, a cutoff of 400 eV and the PAW files Cd_GW, Ge_GW and Si_GW. The starting structure and the spin came from an earlier search over sites, shapes and spins, in r²SCAN and HSE06 in our DFT code. That state was first relaxed more tightly in HSE06 in that program. HSE06 relaxed it at that spin, aiming at forces under 0.05 eV/Å. Each method was then made self-consistent at that one structure and spin, from HSE06's orbitals. To show the one k-point's error, which is probably smaller in the hybrids, PBEsol was also run on a 2×2×2 Monkhorst–Pack mesh. It leaves out the frozen core's polarisation at Cd, Ge and Si. No quadrupole coupling is given for Ge, as the field gradient there depends too much on the PAW file or on spin–orbit coupling. The calculation is scalar-relativistic, with no spin–orbit coupling, and so has no g shift and no orbital term. It has no vibrations either. Nuclear spins, moments and abundances are from EasySpin's table, after Stone (IAEA INDC(NDS)-0658 and 0650).", "lab_check": "For nuclei other than transition-metal guests' own, the method passed its check against 73 measured couplings of 45 centres: HSE06's median error in a coupling's size was 7%, with 65 within 30%. DD-PBE0's was 7%, r²SCAN's 10% and PBEsol's 19%. HSE06's median error in 16 measured quadrupole couplings' sizes was 8%, and 58 of 71 centres had the point group of their source's model. Signs weren't checked, and many of the measured values were read from abstracts or from others' tables. Another 8 measured centres have no finished calculation.", "known_error": "In tests in HSE06 on a few centres, the largest coupling of the atom with the most spin changed by up to 7% in a cell twice as large (5 centres, in SiC, AlN, Si₃N₄ and HfO₂), by up to 3% with a higher cutoff and finer grids (9 centres), and by under 1% when relaxed further (10). In the first two of those tests, weaker couplings changed by up to 11% and 6%. All of those were at the Γ point. For five more centres in smaller cells of InGaZnO₄, In₂O₃ and ZnO, three of them at a mean-value point, the higher cutoff and finer grids changed none by over 4%. In narrower gaps the spin reaches further, and the errors are larger: for Se⁺ in Si, in PBEsol, 512 sites on a mesh changed the nearest Si's coupling by about 20%, and a weaker one by over a factor of two. Each PAW file was tested on a few small radicals or free ions, against all-electron X2C in PySCF in the same functional, with the coupling's operator by our own code. Each isotope below has VASP's error in a for the worst test with s-like spin, and for the worst with pure p or d spin, whose a comes from polarisation alone, where there was such a test. Those errors are percentages of the all-electron HSE06 value, and a positive one lies on the side away from zero. With p or d spin, much of r²SCAN's and PBEsol's difference from HSE06 in a is this error in the core's treatment, so b and the atoms' spins compare the functionals more fairly. The field gradients weren't tested in that way. Quadrupole couplings of B, Zn, Ga, Ge and In may be somewhat off. Searching 47 defects again, with three times the random moves, found a state that was over 0.1 eV lower at 5 of their 154 stable charges (3%), all in oxides.", "definitions": "Couplings are for H = S·A·I, with the state's whole spin S, and include the sign of the isotope's magnetic moment. The isotropic part a is the contact term. The axial part b is half of the dipolar principal value of largest size, so an axial tensor has a + 2b along its axis and a − b across it. At g = 2, 28.0 MHz splits a line by 1 mT. Vzz is the electric field gradient's principal value of largest size, and η is |Vxx − Vyy|/|Vzz|. In the methods other than HSE06, b and Vzz are from the principal values whose axes lie nearest to HSE06's. An atom's spin is the net spin, in electrons, of all the space that is nearer to it than to any other atom, so a vacancy's is shared among its neighbours. The parts by angular momentum are those within its PAW sphere, which misses much of a diffuse orbital and can take in some of a neighbour's. Places are in Å from the defect's middle. They and the axes are in the Cartesian frame of the primitive cell below. A small v is a vacancy.", "notes": ["In PBEsol on the mesh a level is partly filled, or a filled one lies above an empty one, so there the state isn't a gapped ground state at this spin.", "In PBEsol the largest coupling of the atom with the most spin differs between the one k-point and the mesh by 22% of the larger, so the other methods' values may be rough too."], "structure_in_HSE06": {"in_words": "One Cd lies on a 4-fold site of Si, with 4 Ge at 2.52 to 2.64 Å.", "atoms_as_element_x_y_z_spin": ["Cd 0.00 0.00 0.00 0.11", "Ge 1.41 1.41 -1.53 0.03", "Ge 1.41 -1.53 1.41 0.03", "Ge -1.53 1.41 1.41 0.03", "Ge -1.53 -1.53 -1.53 0.31"]}, "spin_on_all_atoms_by_element": {"HSE06": {"Cd": 0.11, "Ge": 0.63, "Si": 0.27}, "DD-PBE0": {"Cd": 0.09, "Ge": 0.6, "Si": 0.31}, "r²SCAN": {"Cd": 0.09, "Ge": 0.62, "Si": 0.29}, "PBEsol": {"Cd": 0.08, "Ge": 0.57, "Si": 0.35}, "PBEsol on the mesh": {"Cd": 0.09, "Ge": 0.57, "Si": 0.34}}, "isotopes": {"¹¹¹Cd": {"I": "1/2", "γ/2π_MHz/T": -9.069, "natural_abundance_percent": 12.8, "tests_on_radicals": {"with s-like spin": {"all_electron_a_in_HSE06_MHz": -3658, "VASP's_error_percent": {"HSE06": -2, "r²SCAN": -4, "PBEsol": 2}}, "VASP's_error_in_b_in_HSE06_percent": 3}}, "⁷³Ge": {"I": "9/2", "γ/2π_MHz/T": -1.49, "Q_barn": -0.19, "natural_abundance_percent": 7.73, "tests_on_radicals": {"with s-like spin": {"all_electron_a_in_HSE06_MHz": -209, "VASP's_error_percent": {"HSE06": 1, "r²SCAN": -2, "PBEsol": 1}}, "with pure p spin": {"all_electron_a_in_HSE06_MHz": -60.2, "VASP's_error_percent": {"HSE06": -3, "r²SCAN": -14, "PBEsol": 0}}, "VASP's_error_in_b_in_HSE06_percent": 1}}, "²⁹Si": {"I": "1/2", "γ/2π_MHz/T": -8.465, "natural_abundance_percent": 4.6832, "tests_on_radicals": {"with s-like spin": {"all_electron_a_in_HSE06_MHz": -416, "VASP's_error_percent": {"HSE06": 1, "r²SCAN": -5, "PBEsol": 2}}, "with pure p spin": {"all_electron_a_in_HSE06_MHz": -145, "VASP's_error_percent": {"HSE06": 3, "r²SCAN": -15, "PBEsol": 8}}, "VASP's_error_in_b_in_HSE06_percent": -1}}}, "about_the_shells": "No symmetry was imposed on the runs. The approximate point group has those of the crystal's operations that keep the nearby atoms within 0.07 Å (0.2 Å in a flexible network, if its bonds match), and the main spins and their couplings within 15%, in HSE06 or on a mesh if one was run. Spins and tensors are averaged over it, since the supercell and its k-point often have less symmetry than the defect. Where they split like nuclei by more than that, the group found is too low. A shell is the nuclei of one element that lie about as far from the defect's middle and whose principal values match within about 5% of the largest, by symmetry or by chance. Its values are their mean, and its place, neighbours and axis are those of one of them. Only the defect's own atoms, those with the most spin and the most strongly coupled are given, and none that lies nearly as close to the defect's image in the next cell. The values are for one frozen structure, whose spin can be gathered on fewer atoms than ESR finds. A real centre that hops or tunnels between like distortions shows their average, and one on another of the host's sites may differ.", "approximate_point_group": "C3v", "shells": [{"nucleus": "¹¹¹Cd", "count": 1, "role": "the defect's own", "place_Å": "0.00 0.00 0.00", "from_the_nearest_atom_with_the_most_spin_Å": 2.64, "neighbours": "4 Ge at 2.52 to 2.64 Å", "spin_on_each_atom": {"HSE06": 0.106, "DD-PBE0": 0.091, "r²SCAN": 0.092, "PBEsol": 0.077, "PBEsol on the mesh": 0.087}, "spin_in_its_sphere_in_HSE06": {"s": -0.003, "p": 0.056, "d": 0.013, "f": 0.001}, "isotropic_a_MHz": {"HSE06": 116, "DD-PBE0": 68.9, "r²SCAN": 106, "PBEsol": 23.6, "PBEsol on the mesh": 30.1}, "axial_b_MHz": {"HSE06": -60.2, "DD-PBE0": -51.2, "r²SCAN": -53.0, "PBEsol": -42.2, "PBEsol on the mesh": -28.9}, "principal_values_in_HSE06_MHz": [177, 177, -3.93], "axis_of_b_in_HSE06": "0.58 0.58 0.58"}, {"nucleus": "⁷³Ge", "count": 1, "role": "the one with the most spin in HSE06", "place_Å": "-1.53 -1.53 -1.53", "neighbours": "3 Si at 2.37 Å and 1 Cd at 2.64 Å", "spin_on_each_atom": {"HSE06": 0.307, "DD-PBE0": 0.247, "r²SCAN": 0.266, "PBEsol": 0.196, "PBEsol on the mesh": 0.161}, "spin_in_its_sphere_in_HSE06": {"s": 0.014, "p": 0.168, "d": 0.001}, "isotropic_a_MHz": {"HSE06": -35.4, "DD-PBE0": -25.7, "r²SCAN": -29.2, "PBEsol": -21.4, "PBEsol on the mesh": -16.4}, "axial_b_MHz": {"HSE06": -17.6, "DD-PBE0": -14.1, "r²SCAN": -15.5, "PBEsol": -11.2, "PBEsol on the mesh": -8.88}, "principal_values_in_HSE06_MHz": [-70.5, -17.9, -17.9], "axis_of_b_in_HSE06": "0.58 0.58 0.58"}, {"nucleus": "²⁹Si", "count": 3, "place_Å": "2.75 2.75 -0.07", "from_the_nearest_atom_with_the_most_spin_Å": 6.21, "neighbours": "4 Ge at 2.39 to 2.41 Å", "spin_on_each_atom": {"HSE06": 0.025, "DD-PBE0": 0.025, "r²SCAN": 0.025, "PBEsol": 0.023, "PBEsol on the mesh": 0.02}, "spin_in_its_sphere_in_HSE06": {"s": 0.001, "p": 0.01, "d": 0.001}, "isotropic_a_MHz": {"HSE06": -9.62, "DD-PBE0": -8.07, "r²SCAN": -11.9, "PBEsol": -7.76, "PBEsol on the mesh": -7.64}, "axial_b_MHz": {"HSE06": -3.46, "DD-PBE0": -3.44, "r²SCAN": -3.45, "PBEsol": -3.2, "PBEsol on the mesh": -2.26}, "principal_values_in_HSE06_MHz": [-16.5, -6.33, -5.99], "axis_of_b_in_HSE06": "0.60 0.60 0.54"}, {"nucleus": "²⁹Si", "count": 3, "place_Å": "-5.58 -5.58 -0.02", "from_the_nearest_atom_with_the_most_spin_Å": 5.93, "neighbours": "4 Ge at 2.40 Å", "spin_on_each_atom": {"HSE06": 0.016, "DD-PBE0": 0.015, "r²SCAN": 0.016, "PBEsol": 0.015, "PBEsol on the mesh": 0.012}, "spin_in_its_sphere_in_HSE06": {"s": 0.001, "p": 0.006}, "isotropic_a_MHz": {"HSE06": -7.83, "DD-PBE0": -7.51, "r²SCAN": -9.72, "PBEsol": -8.26, "PBEsol on the mesh": -5.83}, "axial_b_MHz": {"HSE06": -2.17, "DD-PBE0": -2.09, "r²SCAN": -2.12, "PBEsol": -1.93, "PBEsol on the mesh": -1.46}, "principal_values_in_HSE06_MHz": [-12.2, -5.85, -5.47], "axis_of_b_in_HSE06": "0.66 0.66 -0.36"}, {"nucleus": "⁷³Ge", "count": 3, "place_Å": "-4.20 -4.20 -1.40", "from_the_nearest_atom_with_the_most_spin_Å": 3.79, "neighbours": "4 Si at 2.40 to 2.41 Å", "spin_on_each_atom": {"HSE06": 0.033, "DD-PBE0": 0.03, "r²SCAN": 0.031, "PBEsol": 0.028, "PBEsol on the mesh": 0.023}, "spin_in_its_sphere_in_HSE06": {"s": 0.002, "p": 0.019, "d": 0.001}, "isotropic_a_MHz": {"HSE06": -7.42, "DD-PBE0": -6.31, "r²SCAN": -7.91, "PBEsol": -6.01, "PBEsol on the mesh": -4.69}, "axial_b_MHz": {"HSE06": -2.17, "DD-PBE0": -1.98, "r²SCAN": -2.09, "PBEsol": -1.75, "PBEsol on the mesh": -1.38}, "principal_values_in_HSE06_MHz": [-11.8, -5.38, -5.13], "axis_of_b_in_HSE06": "0.60 0.60 0.53"}, {"nucleus": "²⁹Si", "count": 3, "place_Å": "-2.81 -0.01 -2.81", "from_the_nearest_atom_with_the_most_spin_Å": 2.37, "neighbours": "4 Ge at 2.37 to 2.41 Å", "spin_on_each_atom": {"HSE06": 0.023, "DD-PBE0": 0.023, "r²SCAN": 0.019, "PBEsol": 0.022, "PBEsol on the mesh": 0.019}, "spin_in_its_sphere_in_HSE06": {"p": 0.004, "d": 0.003}, "isotropic_a_MHz": {"HSE06": 5.07, "DD-PBE0": 3.52, "r²SCAN": 1.04, "PBEsol": 1.81, "PBEsol on the mesh": -0.54}, "axial_b_MHz": {"HSE06": -2.39, "DD-PBE0": -2.31, "r²SCAN": -2.21, "PBEsol": -2.09, "PBEsol on the mesh": -1.67}, "principal_values_in_HSE06_MHz": [8.15, 6.78, 0.28], "axis_of_b_in_HSE06": "0.70 -0.12 0.70"}, {"nucleus": "⁷³Ge", "count": 3, "caution": "Some of these results are doubtful; see the notes after them.", "place_Å": "1.41 1.41 -1.53", "from_the_nearest_atom_with_the_most_spin_Å": 4.15, "neighbours": "3 Si at 2.36 to 2.39 Å and 1 Cd at 2.52 Å", "spin_on_each_atom": {"HSE06": 0.029, "DD-PBE0": 0.027, "r²SCAN": 0.027, "PBEsol": 0.024, "PBEsol on the mesh": 0.039}, "spin_in_its_sphere_in_HSE06": {"s": 0.001, "p": 0.015, "d": 0.002}, "isotropic_a_MHz": {"HSE06": -2.32, "DD-PBE0": -1.48, "r²SCAN": -2.9, "PBEsol": -1.32, "PBEsol on the mesh": -3.57}, "axial_b_MHz": {"HSE06": -1.67, "DD-PBE0": -1.55, "r²SCAN": -1.6, "PBEsol": -1.42, "PBEsol on the mesh": -1.87}, "principal_values_in_HSE06_MHz": [-5.66, -0.75, -0.56], "axis_of_b_in_HSE06": "0.70 0.70 -0.17", "notes_on_the_results": {"caution": ["Between the one k-point and the mesh, PBEsol differs by over a third in this shell's largest hyperfine coupling, so every method is rough there."]}}, {"nucleus": "²⁹Si", "count": 3, "place_Å": "5.53 5.53 -0.03", "from_the_nearest_atom_with_the_most_spin_Å": 10.09, "neighbours": "4 Ge at 2.39 to 2.40 Å", "spin_on_each_atom": {"HSE06": 0.008, "DD-PBE0": 0.008, "r²SCAN": 0.009, "PBEsol": 0.009, "PBEsol on the mesh": 0.007}, "spin_in_its_sphere_in_HSE06": {"p": 0.003}, "isotropic_a_MHz": {"HSE06": -1.87, "DD-PBE0": -1.83, "r²SCAN": -3.51, "PBEsol": -2.36, "PBEsol on the mesh": -2.24}, "axial_b_MHz": {"HSE06": -1.16, "DD-PBE0": -1.29, "r²SCAN": -1.31, "PBEsol": -1.35, "PBEsol on the mesh": -0.96}, "principal_values_in_HSE06_MHz": [-4.2, -0.74, -0.68], "axis_of_b_in_HSE06": "0.69 0.69 0.25"}], "agreement_between_methods": {"about": "Each is against HSE06. The overlap is 1 − Σ|s − s′|/Σ(|s| + |s′|) over all atoms, and is 1 where their spins are the same. The counts and the mean are over the shells above that have a principal value of 5 MHz or more in HSE06, and the mean is of the changes' sizes, in the principal value whose axis lies nearest to that of HSE06's largest.", "DD-PBE0": {"overlap_of_the_atoms'_spins": 0.91, "shells_with_the_same_sign_of_a": "7 of 7", "same_strongest_shell": true, "mean_change_in_the_largest_principal_value_percent": 18}, "r²SCAN": {"overlap_of_the_atoms'_spins": 0.92, "shells_with_the_same_sign_of_a": "7 of 7", "same_strongest_shell": true, "mean_change_in_the_largest_principal_value_percent": 16}, "PBEsol": {"overlap_of_the_atoms'_spins": 0.82, "shells_with_the_same_sign_of_a": "7 of 7", "same_strongest_shell": true, "mean_change_in_the_largest_principal_value_percent": 30}}, "host_crystal": {"space_group": "F-43m", "primitive_cell_Å": ["2.7734 -2.7734 0.0000", "-2.7734 0.0000 -2.7734", "2.7734 2.7734 0.0000"], "supercell_matrix": [[3, 6, 3], [3, 0, 3], [3, 0, -3]], "nearest_image_Å": 16.6}, "run_times": ["a rough start in PBEsol or PBEsol+U, an HSE06 relaxation, and the couplings in HSE06 and then in the three other methods, and in PBEsol on a mesh, in VASP (216 atoms): 6,953 s on 32 vCPUs (Intel Xeon)."]}